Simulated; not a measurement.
{"formula": "CaScGa", "space_group": "P4/nmm", "property": "plasma frequency and Fermi velocity", "method": {"name": "r²SCAN", "program": "The DFT code and BoltzTraP2 26.3.1", "known_error": "In our tests on 28 metals, its plasma frequencies missed the measured ones by 13% in the median and were mostly too high, most of all in the magnets Fe and FeSn, at 1.7 and 2.6 times the measured."}, "notes": ["BoltzTraP2 interpolated the bands from 2100 irreducible k-points. The sums over the Fermi surface are at 300 K, without spin–orbit coupling. The plasma frequency is Drude's, unscreened. All electrons are taken to have one mean free path λ, which isn't calculated. Correlations that make electrons heavier are left out."], "caution": "Some of these results are doubtful; see the notes after them.", "values": {"plasma_frequency_eV": 0.61, "rms_fermi_velocity_1e5_m_per_s": 1.83, "resistivity_times_mean_free_path_1e-16_ohm_m2": 320, "lowest_plasma_frequency_eV": 0.53, "highest_plasma_frequency_eV": 0.64, "resistivity_times_mean_free_path_along_best_axis_1e-16_ohm_m2": 280, "resistivity_times_mean_free_path_along_worst_axis_1e-16_ohm_m2": 450}, "structure": {"origin_choice": 2, "cell": {"a": 4.774, "c": 6.924}, "sites": [["Ca", "2c", 0.25, 0.25, 0.3619], ["Sc", "2a", 0.75, 0.25, 0], ["Ga", "2c", 0.25, 0.25, 0.7952]], "relaxed_in": "r²SCAN", "starting_structure": "a calculated one from the Alexandria database"}, "ground_state": {"method": "r²SCAN", "program": "dft", "energy_above_hull_meV_per_atom": 43, "magnetic_order": "none"}, "notes_on_the_results": {"notes": ["The plasma frequency is 0.64 eV in the ab plane and 0.53 along c, with a root mean square of 0.61. On their own k-mesh, these sums have 0.11 states per eV and atom at the Fermi level.", "The resistivity times λ is 280 × 10⁻¹⁶ Ω m² in the ab plane and 450 along c, with a harmonic mean of 320.", "In this method it has few carriers, whose number rests on a slight overlap of the bands, so these figures are only rough.", "The remaining notes are on the crystal's structure and ground state.", "The ground state's bands, in r²SCAN, touch or overlap only slightly, and that functional can close a real gap."]}, "run_times": {"this_property": ["r²SCAN single point with band energies, 2 runs (6 atoms, 256 k-points): 18 s (bands at 135 k-points) and 27 s (bands at 60 k-points) on 4 vCPUs (Intel Xeon).", "r²SCAN single point with band energies, 7 runs (6 atoms, 256 k-points): from 5 s (bands at 320 k-points) to 13 s (bands at 2,100 k-points) on 16 vCPUs, summing to 58 s.", "BoltzTraP2, band interpolation and Boltzmann transport, 5 runs (6 atoms): from 2 s (5 bands, 60 irreducible k-points) to 35 s (6 bands, 2,100 irreducible k-points) on 4 vCPUs, summing to 51 s.", "Together these used 22 vCPU-minutes."]}}